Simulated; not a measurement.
{"formula": "SnS", "space_group": "Cmcm", "property": "refractive index and optical absorption", "method": {"name": "r²SCAN+rVV10 by independent particles, moved to HSE06's gap, without excitons, local fields, phonons or spin–orbit coupling", "program": "dft", "known_error": "In our tests on 54 crystals with direct gaps over 1.2 eV, it missed the refractive index measured below the gap by 3% on average, while Abbe numbers were about a quarter too high, and absorption near the edge was often only half the measured."}, "notes": ["Local fields would lower the index and the absorption most for light polarised perpendicular to its layers. In our tests on four layered semiconductors, that index less the one within the layers was 0.2 to 0.6 too high, so a large birefringence may be half the real one, and a small one many times too small or of the wrong sign.", "Coordinates of k are in the reciprocal axes of the conventional cell.", "The remaining notes are on the crystal's structure and ground state.", "A real form can lie above another if it is made at high pressure or temperature. DFT can also misrank two forms, as r²SCAN puts rutile above anatase, and hcp Co above bcc."], "caution": "Some of these results are doubtful; see the notes after them.", "values": {"refractive_index_at_long_wavelengths": 3.99, "electronic_permittivity": 15.9, "refractive_index_at_589_nm": 5.16, "refractive_index_at_589_nm_by_polarisation": {"along a": 5.64, "along b": 4.4, "along c": 5.41}, "birefringence_at_long_wavelengths": 0.861, "birefringence_at_589_nm": 1.239, "abbe_number": null, "onset_of_direct_absorption_at_1_per_μm_eV": 1.17, "onset_above_band_gap_eV": 0.61, "onset_of_direct_absorption_at_10_per_μm_eV": 1.69, "direct_absorption_at_589_nm_per_μm": 30, "efficiency_of_an_ideal_solar_cell_0.5_μm_thick_by_direct_absorption_percent": 10.7}, "measured": ["Measured on SnS (Pnma): electronic permittivity 14 (single crystal, along c, 300 K, oscillator fit to polarised far-infrared reflectivity).", "Measured on SnS (orthorhombic): refractive index 3.6 (single crystal, infrared, extrapolated to zero wavelength, excluding lattice and free-carrier parts, infrared reflection)."], "structure": {"cell": {"a": 4.062, "b": 11.566, "c": 4.063}, "sites": [["Sn", "4c", 0, 0.1251, 0.25], ["S", "4c", 0, 0.3476, 0.25]], "relaxed_in": "r²SCAN+rVV10", "starting_structure": "a calculated one from the Materials Project"}, "ground_state": {"method": "r²SCAN+rVV10", "program": "dft", "energy_above_hull_meV_per_atom": 23, "magnetic_order": "none"}, "notes_on_the_results": {"notes": ["Every transition is moved up by 0.20 eV, which makes the least direct gap 1.11 eV, as in HSE06. The band gap in HSE06 is 0.56 eV, and without phonons nothing is absorbed between the two.", "The transition across r²SCAN+rVV10's least direct gap, at a point near k = (0, 1, 0.32), is allowed: its Kane energy 2|p|²/m is 3.6 eV, as a mean over polarisations (0.00 along a, 0.00 along b and 11 along c).", "Some polarisation reaches 1 per μm at 1.12 eV, and at 1.50 eV all of them do, a spread of 0.38 eV. By axis, it is first reached at 1.39 eV along a, 1.50 eV along b and 1.12 eV along c.", "Up to 8 eV, the mean ε₂, smoothed, has a peak of 29 at 2.7 eV.", "Light of 589 nm lies above the direct gap, so the index there is the real part of a complex one, which we haven't tested and which can change fast with the wavelength. The mean index doesn't rise from 656 nm to 486, where it is 5.13 and 5.12, so it has no Abbe number.", "Sunlight (AM1.5G) offers 64.2 mA/cm² above the band gap of 0.56 eV, of which a film 500 nm thick on a mirror, with no reflection at its front, absorbs 40.7. With only the radiative loss of a perfect absorber with that gap, a film's efficiency would be 10.7%. That counts only direct absorption. With so indirect a gap a real film also absorbs with a phonon's help, as silicon does, and could be far more efficient.", "The onsets share the error of HSE06's gap. In our tests on 27 semiconductors to which it gave under 1 eV, HSE06 missed the measured gap by 0.2 eV on average.", "The remaining notes are on the crystal's structure and ground state.", "The crystal lies 23 meV per atom above another structure of this formula, a measured one (COD 8104281) in space group Pnma.", "In r²SCAN+rVV10, a gap as narrow as this crystal's is often half the real one, or less."]}, "run_times": {"this_property": ["HSE06 single point with band energies (4 atoms, 300 k-points, bands at 5 k-points): 97 s on 16 vCPUs (Intel Xeon).", "r²SCAN+rVV10 single point with independent-particle optics, 2 runs (4 atoms, 324 k-points): 11 s (1 k-point for the optics, 7 empty bands) and 1.7 min (19 empty bands) on 4 vCPUs.", "Together these used 33 vCPU-minutes."]}}